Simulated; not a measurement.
{"formula": "ZnSnO3", "space_group": "Pnma", "property": "relaxed structure and formation energy", "method": {"name": "r²SCAN", "program": "dft", "known_error": "On oxides and halides in our tests, it missed measured formation enthalpies by 0.07 eV per atom and volumes by 1% on average. Its competing phases and elements may have used any of our builds. Put on one zero, their energies agreed within 0.13 meV per atom in nine of ten, but about one magnetic run in fifty ended in another state."}, "notes": ["A learned potential took the relaxation's first steps, and DFT finished it. No distortion of lower symmetry was looked for, except any that an order of spins or orbitals brings, so the crystal may be unstable against one.", "The values with spin–orbit coupling rest on a further run, with no atom moved. All the others leave it out.", "The hull is built from a list of measured and predicted phases of these elements, in the same method. Most of those were relaxed by a learned potential and then loosely by DFT, which in a few left the potential's cell as it was.", "A label such as O1 counts that element's sites, in the structure's order.", "The formation energy is relative to hcp Zn, grey Sn and O₂ molecules.", "The relaxed crystal is itself among the listed phases, one from the Materials Project.", "The gap of an oxide of Zn, Cd, In or tetravalent Sn in r²SCAN is often half the real one."], "structure": {"cell": {"a": 5.323, "b": 7.809, "c": 5.292}, "sites": [["Zn", "4c", 0.0293, 0.25, 0.4927], ["Sn", "4a", 0, 0, 0], ["O", "4c", 0.4077, 0.25, 0.3735], ["O", "8d", 0.1727, 0.5701, 0.3317]], "relaxed_in": "r²SCAN", "before_relaxation": {"source": "a calculated one from the Open Quantum Materials Database", "space_group": "Pnma", "cell": {"a": 5.353, "b": 7.867, "c": 5.343}, "sites": [["Zn", "4c", 0.0298, 0.25, 0.4919], ["Sn", "4a", 0, 0, 0], ["O", "4c", 0.406, 0.25, 0.3736], ["O", "8d", 0.1721, 0.5702, 0.332]]}}, "values": {"formation_energy_eV_per_atom": -1.703, "energy_above_hull_meV_per_atom": 73, "cohesive_energy_eV_per_atom": 4.35, "band_gap_eV": 2.03, "gap_is_direct": true, "least_direct_gap_eV": 2.03, "density_g_per_cm3": 7.01, "volume_Å3_per_atom": 11.0, "magnetic_order": "none", "formation_energy_with_spin_orbit_eV_per_atom": -1.698, "band_gap_with_spin_orbit_eV": 2.03, "least_direct_gap_with_spin_orbit_eV": 2.03, "dimensions_of_bonding": 3, "is_polar": false, "nearest_neighbours_Å": {"Zn–O": 2.0, "Sn–O": 2.03}, "neighbours": {"Zn": "8 O (4 at 2.00 to 2.11 and 4 at 2.75 to 2.78 Å)", "Sn": "6 O (2 at 2.03, 2 at 2.06 and 2 at 2.12 Å) [SnO₆ octahedron, angles 85 to 95°]", "O1": "2 Zn at 2.04 and 2.11 Å and 2 Sn at 2.12 Å", "O2": "3 Zn (1 at 2.00, 1 at 2.75 and 1 at 2.78 Å) and 2 Sn at 2.03 and 2.06 Å"}, "shortest_distances_of_other_pairs_Å": {"Zn–Sn": 3.18, "Zn–Zn": 3.7, "Sn–Sn": 3.75}, "lowest_mixture_of_other_formulas": [{"formula": "SnO2", "space_group": "P4_2/mnm", "share_of_atoms": 0.6, "formation_energy_eV_per_atom": -1.869, "structure_is_from": "the Materials Project"}, {"formula": "ZnO", "space_group": "P6_3mc", "share_of_atoms": 0.4, "formation_energy_eV_per_atom": -1.636, "structure_is_from": "the Materials Project"}], "energy_above_that_mixture_meV_per_atom": 73}, "measured": ["Measured on ZnSnO3 (R-3): band gap 3.7 eV (powder, optical absorption).", "Measured on ZnSnO3 (phase not stated): band gap 3.5 eV (1e+20 carriers per cm³).", "Measured on ZnSnO3 (R-3): optical gap 3.7 eV (at an unstated temperature, by optical absorption)."], "notes_on_the_results": {"notes": ["Through its 8 O, Zn shares faces with 2 Sn, edges with 4 Zn and 4 Sn, and corners with 6 Zn and 2 Sn. Through its 6 O, Sn shares faces with 2 Zn, edges with 4 Zn, and corners with 2 Zn and 6 Sn (Sn–O–Sn 133 to 134°).", "Another structure of this formula, one from the Materials Project in space group R3c, lies 41 meV per atom below the crystal. That structure has a formation energy of −1.744 eV per atom and 11.2 Å³ per atom, and is listed with 10 atoms in its primitive cell. On its own mesh of k-points, that structure's gap is 2.0 eV in r²SCAN. The Materials Project or the COD lists a sample in that space group.", "No moments survive from a start with parallel spins.", "The band gap is direct, at Γ. The valence bands are as high at a point near k = (0, 0, 0.2), to within 0.01 eV. Here k is in the reciprocal axes of the conventional cell."]}, "run_times": {"relaxation_and_ground_state": ["The learned potential PET-MAD, first guess at the structure, which DFT may not use (20 atoms): 18 s on 4 vCPUs (AMD EPYC).", "r²SCAN single point, 3 runs (20 atoms): from 10 s (36 k-points) to 20 s (200 k-points) on 4 vCPUs (AMD EPYC), summing to 42 s.", "r²SCAN relaxation (20 atoms, 36 k-points, 5 steps): 16 s on 4 vCPUs (AMD EPYC).", "r²SCAN single point with band energies (20 atoms, 36 k-points, bands at 73 k-points): 11 s on 16 vCPUs (AMD EPYC).", "r²SCAN single point with band energies (20 atoms, 36 k-points, bands at 21 k-points): 16 s on 4 vCPUs (AMD EPYC).", "r²SCAN+SOC single point with band energies (20 atoms, 36 k-points, bands at 13 k-points): 11 s on 16 vCPUs (AMD EPYC).", "Together these used 12 vCPU-minutes."]}}